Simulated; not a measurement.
{"formula": "InGaTe3", "space_group": "P2_1/c", "property": "spin–orbit splittings at the band edges", "method": {"name": "r²SCAN with spin–orbit coupling", "program": "dft", "known_error": "In our tests on 11 semiconductors with no atom heavier than tellurium, r²SCAN's split-off energies were typically 5% under the measured ones (in Carrier and Wei, arXiv:cond-mat/0403409), while its gaps are usually too narrow, and its spin splittings have had only one test against measurement (Sakano et al., arXiv:1205.3005)."}, "notes": ["The bands, and so the gap, were made self-consistent with spin–orbit coupling, with no atom moved.", "The crystal has an inversion, which with time reversal keeps every level twofold, so no band's spins are split.", "The remaining notes are on the crystal's structure and ground state.", "Without spin–orbit coupling, a narrow gap in r²SCAN+rVV10 of a compound of Sb, Te, Hg or Tl can be too wide as well as too narrow.", "With spin–orbit coupling a gap in r²SCAN+rVV10 is usually too narrow, so it needn't be nearer the real one than the gap without."], "caution": "The crystal's structure or ground state is in some doubt; see the notes after the results.", "values": {"r²SCAN_gap_without_the_coupling_eV": 0.84, "r²SCAN_gap_with_the_coupling_eV": 0.67, "valence_top_at": "Γ", "conduction_bottom_at": "Γ", "valence_spin_splitting_meV": 0, "valence_spin_splitting_coefficient_α_eV_Å": 0, "conduction_spin_splitting_meV": 0, "conduction_spin_splitting_coefficient_α_eV_Å": 0}, "structure": {"cell": {"a": 7.442, "b": 8.092, "c": 13.359, "beta": 123.35}, "sites": [["In", "4e", 0.076, 0.246, 0.499], ["Ga", "4e", 0.2839, 0.536, 0.8562], ["Te", "4e", 0.0988, 0.0455, 0.6795], ["Te", "4e", 0.2782, 0.551, 0.6602], ["Te", "4e", 0.4425, 0.2477, 0.4792]], "relaxed_in": "r²SCAN+rVV10", "starting_structure": "a calculated one from the Alexandria database"}, "ground_state": {"method": "r²SCAN+rVV10", "program": "dft", "energy_above_hull_meV_per_atom": 37, "magnetic_order": "none"}, "notes_on_the_results": {"notes": ["Without the coupling, neither edge is a threefold level that lies clear of the other bands, so no split-off energy is given.", "The remaining notes are on the crystal's structure and ground state.", "The ground state's band edges weren't searched for again with spin–orbit coupling, so its gap with that may be too wide."]}, "run_times": {"this_property": ["r²SCAN single point (20 atoms, 18 k-points): 9 s on 4 vCPUs (AMD EPYC).", "r²SCAN single point (20 atoms, 60 k-points): 21 s on 16 vCPUs (Intel Xeon).", "r²SCAN single point with band energies, 2 runs (20 atoms, 36 k-points): 19 s (bands at 14 k-points) and 23 s (bands at 93 k-points) on 16 vCPUs.", "r²SCAN+SOC single point with band energies (20 atoms, 24 k-points, with a search for the band edges over many further k-points): 34 s on 16 vCPUs (Intel Xeon).", "Together these used 26 vCPU-minutes."]}}